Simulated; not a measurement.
{"formula": "Ir2InAl", "space_group": "P4/mmm", "property": "Mössbauer parameters", "of": {"nucleus": "193Ir"}, "method": {"name": "r²SCAN", "program": "dft", "known_error": "These runs use's own PAW data, which differ from the ground state's."}, "notes": ["Spin–orbit coupling is left out, which can move the gradients at and beside Ir and In. In our tests it moved some heavy elements' by next to nothing, and Bi's in Bi₂Se₃ by over half."], "values": {"sites": {"Ir": {"isomer_shift_mm_per_s": -0.85, "quadrupole_splitting_mm_per_s": 1.64, "Vzz_1e21_V_per_m2": 10.6, "asymmetry": 0, "Vzz_axis": "along c"}}}, "structure": {"cell": {"a": 2.987, "c": 6.772}, "sites": [["Ir", "2g", 0, 0, 0.279], ["In", "1c", 0.5, 0.5, 0], ["Al", "1d", 0.5, 0.5, 0.5]], "relaxed_in": "r²SCAN", "starting_structure": "a calculated one from the Alexandria database"}, "ground_state": {"method": "r²SCAN", "program": "dft", "energy_above_hull_meV_per_atom": 42, "magnetic_order": "none"}, "notes_on_the_results": {"notes": ["The parameters are for atoms at rest. Velocities are for the γ ray of 73 keV. The splitting has the sign of eQVzz, for the ground level's tabulated quadrupole moment Q of +751 mb (Stone, IAEA, INDC(NDS)-0833, 2021).", "By Löwdin's projections in the DFT code, Ir's d orbitals hold 8.23 electrons, and dxy + dx²−y² − (dxz + dyz)/2 − dz² is −0.06, with z along the axis of Vzz. These counts move charge from anions to cations, so they compare only between sites with like neighbours, and to about 0.03 electron. A positive imbalance makes Vzz more positive, but uneven p orbitals, which aren't counted, often outweigh it.", "The isomer shift is against Ir metal, from the density at the nucleus by a straight line that is fitted to the measured shifts of 7 sites. So few sites make the known error itself unsure, and five of them are complex ions, which we calculated in salts of our own choice."]}, "run_times": {"this_property": ["r²SCAN single point with electric field gradients (4 atoms, 17,248 k-points): 1.7 min on 4 vCPUs (Intel Xeon).", "r²SCAN single point with electric field gradients on a coarser k-mesh as a check (4 atoms, 6,272 k-points): 19 s on 4 vCPUs (Intel Xeon).", "r²SCAN single point (4 atoms, 3,388 k-points): 13 s on 4 vCPUs (AMD EPYC).", "Together these used 9.1 vCPU-minutes."]}}